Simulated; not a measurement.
{"formula": "AgCrF6", "space_group": "P-1", "property": "magnetic ordering temperature, exchange couplings and magnons", "method": {"name": "r²SCAN+U (U = 1 eV on Cr) fit to collinear orders' energies, with a classical Monte Carlo", "program": "The DFT code and UppASD 6.0.2", "known_error": "On oxides and fluorides with a U it was mostly too low, and came within a quarter of the measured ordering temperature for 7 of 9 in our first test but only 1 of 11 in a second, where it gave 0.1 to 2 times the measured one, and it was far too high for a ferromagnetic iodide."}, "notes": ["Those differ slightly, which adds to the error of any difference between the runs, and can by itself fail a check.", "In a ferrimagnet the Curie–Weiss temperature describes only the susceptibility far above the transition, and says little about the transition itself.", "The Curie–Weiss temperature is much rougher than an ordering temperature, and can have the wrong sign where couplings compete.", "A coupling's neighbours are the number of such pairs that an atom of its first site has, on average.", "With a U the couplings and magnons may still be too strong. Classical spins order too low, which can hide that in the temperature.", "The remaining notes are on the crystal's structure and ground state.", "r²SCAN+U can choose the wrong magnetic order, or give one to a crystal that really has none."], "caution": "The crystal's structure or ground state is in some doubt; see the notes after the results.", "values": {"curie_temperature_K": 143, "mean_field_temperature_K": 238, "curie_weiss_temperature_K": -210, "model_keeps_the_order": true, "magnon_bandwidth_meV": 124, "spin_wave_stiffness_meV_Å2": 368, "exchange_stiffness_pJ_per_m": 1.4, "mean_spins_with_what_they_induce_μB": {"Ag": 1.0, "Cr": 2.0}, "chief_couplings": [{"pair": "Ag–Cr", "distance_Å": 3.6, "neighbours": 2, "spins": "opposed", "J_meV": -17.2}, {"pair": "Ag–Cr", "distance_Å": 3.69, "neighbours": 2, "spins": "opposed", "J_meV": -13.4}, {"pair": "Ag–Cr", "distance_Å": 3.94, "neighbours": 2, "spins": "opposed", "J_meV": -1.5}, {"pair": "Ag–Ag", "distance_Å": 4.9, "neighbours": 2, "spins": "parallel", "J_meV": -0.6}, {"pair": "Ag–Ag", "distance_Å": 5.4, "neighbours": 2, "spins": "parallel", "J_meV": -0.5}, {"pair": "Cr–Cr", "distance_Å": 4.9, "neighbours": 2, "spins": "parallel", "J_meV": -0.7}, {"pair": "Cr–Cr", "distance_Å": 5.4, "neighbours": 2, "spins": "parallel", "J_meV": -0.8}]}, "structure": {"cell": {"a": 4.903, "b": 5.095, "c": 5.399, "alpha": 64.86, "beta": 88.52, "gamma": 60.37}, "sites": [["Ag", "1a", 0, 0, 0], ["Cr", "1f", 0.5, 0, 0.5], ["F", "2i", 0.1278, 0.1432, 0.2808], ["F", "2i", 0.2645, 0.1644, 0.7346], ["F", "2i", 0.4522, 0.4058, 0.287]], "relaxed_in": "r²SCAN+U (U = 1 eV on Cr)", "starting_structure": "a calculated one, made by putting other elements into a structure from the Materials Project or the Crystallography Open Database and relaxing it with the learned potential PET-OMat"}, "ground_state": {"method": "r²SCAN+U", "program": "dft", "energy_above_hull_meV_per_atom": 0, "magnetic_order": "ferrimagnetic"}, "notes_on_the_results": {"notes": ["The couplings are from the energies of collinear orders, with the relaxed crystal held. 32 runs were made, in cells of up to 32 atoms, of which 2 are left out, for moments that changed their sizes or directions. The k-meshes have 45 to 180 points.", "They are fitted to E = −Σ J e·e over pairs of unit vectors, so a positive J favours parallel spins. There are 16 couplings, out to 6.2 Å, which take in those of longer bonds. Of the couplings, 9 are too small to tell from none, and taken as none. The fit misses the energies by 0.36 meV per spin, where those energies span 65 meV per spin. Divalent silver is like divalent copper, for which KCuF₃ came out over four times too warm, and it has hardly been tested here.", "All of one atom's couplings add up to: Ag +61.9, Cr +61.3 meV. In such a sum each counts as positive where it favours this order. In the model, parallel spins lie 64 meV per spin above this order, with the structure held.", "In the model this order is stable against every small turn, so no spiral, canting or other order lies lower.", "The magnons are from linear spin-wave theory without anisotropy. Their stiffness is the geometric mean of three principal values that run from 94 to 850 meV Å².", "With the same couplings, quantum spins that all had one S would have mean-field and Curie–Weiss temperatures (S + 1)/S times as large as these classical ones. But the model's moments differ in size, and if the real spins do too, no such factor holds.", "The remaining notes are on the crystal's structure and ground state.", "The crystal has moments on Ag, which has no U, and in our tests on such compounds the gap in r²SCAN+U was typically a third of HSE06's."]}, "run_times": {"this_property": ["r²SCAN+U single point, 2 runs (8 atoms, 180 k-points, spin-polarised): 24 to 29 s each on 4 vCPUs (AMD EPYC).", "r²SCAN+U single point, 28 runs (spin-polarised): from 12 s (16 atoms, 90 k-points) to 34 s (32 atoms, 54 k-points) on 16 vCPUs (AMD EPYC), summing to 9.1 min.", "r²SCAN+U single point, 2 runs (16 atoms, 90 k-points, spin-polarised): 24 to 27 s each on 16 vCPUs (AMD EPYC).", "UppASD, classical Heisenberg Monte Carlo temperature scan with the model's ground state and spin waves (2 spins and 10 couplings per cell, supercells of some thousands of spins): 21 s on 16 vCPUs (AMD EPYC).", "Together these used 2.8 vCPU-hours."]}}